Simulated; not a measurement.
{"formula": "ScWCr", "space_group": "Imma", "property": "orbital make-up of the electronic states", "method": {"name": "r²SCAN, with Löwdin's projections of the states", "program": "our DFT code", "known_error": "In our tests on 61 crystals, our DFT code and VASP agreed within 0.05 eV on a centre and 1 point on a share nine times in ten, but another choice of orbitals often changes a share by 10 to 60% of itself, and typically moves a centre by 0.1 eV, or by 0.3 for an early metal's d and 0.7 for a metal's p."}, "notes": ["Our DFT code projects the states on free atoms' orbitals, made orthogonal by Löwdin's method, and our own script averages over energy, so counts and shares are approximate.", "A shell's centre is the mean energy of the middle 80% of its filled states, over all its element's atoms, and its marks are the means around their 10% and 90% points. Its count includes its share of the bonds, so a formally empty shell has one too.", "Energies are from the Fermi level, and states are counted down to −17 eV. A shell may have gaps between its marks, so its centre is a mean and needn't be a level. Weight in a distant band can pull a mark far out, and the centre too.", "Densities of states are of both spins, and are converged to about 5%, except beside narrow peaks and in dips. Those at the Fermi level are averaged over about 0.1 eV, so beside a steep edge they take in its tail.", "The rest of the states lies in shells that aren't named, such as most elements' outer s, or in no orbital, as between the atoms. Most metals' empty p shells aren't projected on, so their neighbours' counts and shares take in part of that weight.", "The d shell of Sc is wide enough to take in part of the neighbours' states, so its weight in the filled states and at the Fermi level can be too high.", "These states are calculated without spin–orbit coupling, which would split W 5d.", "The remaining notes are on the crystal's structure and ground state.", "r²SCAN puts the magnetic metals Cr, Fe and Co too low in energy beside many of their compounds, so one that has been made can seem unstable, most of all where that element is among its competing phases.", "r²SCAN can give a metal moments that are too large, or that the real one lacks, and can choose the wrong order.", "r²SCAN's large moments on Cr made several metals' volumes over 5% too large in our tests."], "structure": {"cell": {"a": 5.3, "b": 5.217, "c": 7.541}, "sites": [["Sc", "4e", 0, 0.25, 0.627], ["W", "4a", 0, 0, 0], ["Cr", "4c", 0.25, 0.25, 0.25]], "relaxed_in": "r²SCAN", "starting_structure": "a calculated one from the Alexandria database"}, "values": {"filled_shells": {"Sc 3d": {"electrons_per_atom": 1.8, "centre_eV": -1.41, "lower_mark_eV": -3.5, "upper_mark_eV": -0.2}, "W 5d": {"electrons_per_atom": 5.2, "centre_eV": -1.99, "lower_mark_eV": -3.7, "upper_mark_eV": -0.5}, "Cr 3d": {"electrons_per_atom": 5.0, "centre_eV": -1.9, "lower_mark_eV": -3.3, "upper_mark_eV": -0.5}}, "states_at_the_fermi_level_per_eV_per_atom": 1.0, "mean_states_per_eV_per_atom_in_ranges_from_the_fermi_level": {"−1.5 to 0 eV": 1.18, "−0.3 to 0 eV": 1.01, "0 to 0.3 eV": 1.04, "0 to 1.5 eV": 0.82}, "shares_at_the_fermi_level_percent": {"Sc 3d": 34, "Cr 3d": 28, "W 5d": 24, "the rest": 14}, "states_at_the_fermi_level_per_eV_per_atom_of_its_element": {"Sc 3d": 1.01, "W 5d": 0.72, "Cr 3d": 0.83}}, "ground_state": {"method": "r²SCAN", "program": "our DFT code", "energy_above_hull_meV_per_atom": 185, "magnetic_order": "antiferromagnetic"}, "notes_on_the_results": {"notes": ["Within 1.5 eV of the Fermi level the density of states, per eV and atom and averaged over about 0.1 eV, is highest (1.33) at the lower end of that range. Within 1.5 eV of the Fermi level it is lowest (0.38) at +0.45 eV."]}, "run_times": {"this_property": ["Our DFT code, r²SCAN single point with density of states (12 atoms, 245 k-points, 1,521-point k-mesh for the density of states, spin-polarised): 64 s on 16 vCPUs (Intel Xeon)."]}}